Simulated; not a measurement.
{"step": "CH2NH2* → CH2* + NH2*", "face": "IrAl(110)", "about": "Part of a network of reactions for the thermal atomic layer deposition of IrAl on itself. The slab was cut from the crystal at rev-vdW-DF2's lattice (a = 3.006 Å), and is 6.5 Å thick, with its lowest 50% of atoms held and Al and Ir outermost. In rev-vdW-DF2 it had the lowest surface energy, by only 1 to 3%, of 8 endings of 5 low-index faces that aren't polar, each in its smallest cell, at chemical potentials midway between those of the film's equilibria with its two neighbouring solids. In rev-vdW-DF2's tests of this slab with Cl, CO and an adatom, a finer k-mesh than the energies' moved an energy of adsorption by up to 0.04 eV (2.2%), a wider cell (where the site was the same) by 0.02 eV (1.0%), and more held layers by 0.08 eV (4.1%), where the percentages are of those energies' mean size.", "method": "Plane-wave PAW DFT in our DFT code. rev-vdW-DF2 made the structures and vibrations, from starts that learned potentials proposed, and r²SCAN+rVV10, optB88-vdW and RPBE are single points on those structures. optB88-vdW is close kin to rev-vdW-DF2, so their agreement shows little, and RPBE has no dispersion, so it binds large fragments too weakly. A star marks what is adsorbed. Each fragment is alone in its cell on a clean face, where a film that grows is crowded and rough. Energies are electronic, with no zero-point energy unless they say so. The slab is Al32Ir32, with its lowest 32 atoms held, in a cell of 1.02 nm² by 22.5 Å, with a dipole correction. Its k-mesh is 2×2 shifted for structures and 3×3 for energies, which are extrapolated from a Gaussian smearing of 0.2 eV. Each energy had a search for lower electronic states. rev-vdW-DF2's also tested for a magnet, and the other methods have spin only where it found one. Wavenumbers are with the slab held still, so by the reduced mass the stretch of a bond to one of its atoms is too low, by up to about half where that atom is much the lighter. Reactants and products are each at their lowest found, and apart, from runs that aren't among those timed here. Atoms count as bonded within 1.22 times the sum of their covalent radii plus 0.1 Å, and hollows of different stacking aren't told apart.", "search": "The learned potential PET-MAD began 18 scans and 40 guesses with the bonds half made, and refined the lowest, which it also tried at 24 other places. Another learned potential climbed from 32 copies of the lowest tops. DFT tried 2 of the lowest paths, and a lower one may exist. Moves between sites and conformers are taken to be faster than the step. One calculator jumped between all these structures, which is the likely cause of any warning on its trajectory's energy.", "known_errors": ["Against 15 barriers of small molecules on Ru, Rh, Ir and NiAl, derived from measurements (three are those of functionals that match molecular beams, one of them RPBE), the mean absolute error was 0.41 eV (46% of the mean size) in rev-vdW-DF2, 0.50 (55%) in r²SCAN+rVV10, 0.35 (39%) in optB88-vdW and 0.16 (18%) in RPBE. On average rev-vdW-DF2 put the 7 from the gas 0.56 eV (77%) too low, the 5 splittings on the surface 0.29 eV (31%) too low and the 3 recombinations 0.28 eV (22%) too high. In rev-vdW-DF2, 29 differences between them of over 0.2 eV (0.87 on average) were 58% off, and 86% had the right sign. So rev-vdW-DF2 missed our pass mark (0.2 eV and 25%, with differences under 50% off and 85% right in sign). RPBE met it. Trends between faces are barely tested. No measured case had a halogen, a precursor or a large ligand, or was on Mo or a silicide.", "A random 162 steps were searched again on PET-MAD alone, about three times as hard and from another seed. In rev-vdW-DF2 its top was over 0.1 eV lower (about 14% of a typical barrier) in 24, and that much higher in 11. Only 10 of the lower ones were converged saddles that lead to the products, and those were at most 0.5 eV lower.", "As a test of the program alone, VASP made r²SCAN+rVV10 single points on the same structures for 1099 steps of smaller fragments without spin. Its barriers differed from our DFT code's by a mean 0.004 eV (0.6% of their mean size), and by at most 0.03."], "outcome": "The top is a saddle that was converged on DFT's forces, with a negative curvature along its mode. DFT relaxations from its two sides gave the structures before and after it. Those could stop at 0.05 eV/Å, so either may be a shelf and no true minimum.", "top_above_the_reactants_eV": {"rev-vdW-DF2": 1.12, "r²SCAN+rVV10": 1.08, "optB88-vdW": 1.16, "RPBE": 1.19, "range": "0.11 eV, 10% of their mean size (0.08 eV without RPBE)"}, "reaction_energy_eV": {"rev-vdW-DF2": 0.11, "r²SCAN+rVV10": 0.01, "optB88-vdW": 0.16, "RPBE": 0.22, "range": "0.21 eV, 168% of their mean size (0.15 eV without RPBE)", "signs": "too near zero to tell"}, "rates": {"about": "By transition-state theory, at kT/h over the highest in free energy of the top and the two sides, with no tunnelling, diffusion or count of equivalent paths. Where two fragments meet, a constant is per site, and is to be multiplied by both coverages. The adsorbate's atoms vibrate harmonically on a rigid slab, with imaginary modes and those under 50 cm⁻¹ raised to that, which understates the entropy of what is loosely bound.", "°C": [200, 300, 400], "forward": {"rev-vdW-DF2_zero_point_change_to_the_top_eV": -0.11, "rev-vdW-DF2_prefactor_over_the_top_at_300_°C_per_s": "6.7e+12", "log10_rate_constant_per_s": {"rev-vdW-DF2": [2.0, 4.0, 5.4], "r²SCAN+rVV10": [2.4, 4.3, 5.6], "optB88-vdW": [1.6, 3.6, 5.1], "RPBE": [1.3, 3.4, 4.8], "range": [1.1, 0.9, 0.8], "range_without_RPBE": [0.8, 0.7, 0.5]}}, "backward": {"rev-vdW-DF2_zero_point_change_to_the_top_eV": 0.0, "rev-vdW-DF2_prefactor_over_the_top_at_300_°C_per_s": "1.5e+13", "log10_rate_constant_per_s": {"rev-vdW-DF2": [2.5, 4.4, 5.7], "r²SCAN+rVV10": [1.7, 3.8, 5.2], "optB88-vdW": [2.6, 4.5, 5.8], "RPBE": [2.8, 4.7, 6.0], "range": [1.1, 0.9, 0.8], "range_without_RPBE": [0.9, 0.7, 0.6]}}}, "in_rev-vdW-DF2": {"apart": {"CH2NH2*": "C to 1 Ir; N to 1 Al", "CH2*": "C to 1 Al and 2 Ir; H to 1 Al", "NH2*": "N to 1 Al and 1 Ir"}, "along_the_path": {"before": {"eV_against_the_top_on_the_structures_mesh": -0.44, "parting_C1–N4_Å": 1.55, "bonded": "C to 1 Ir; N to 1 Ir"}, "top": {"eV_against_the_top_on_the_structures_mesh": 0.0, "parting_C1–N4_Å": 2.1, "bonded": "C to 1 Ir; N to 1 Al and 1 Ir"}, "after": {"eV_against_the_top_on_the_structures_mesh": -0.72, "parting_C1–N4_Å": 3.22, "bonded": "C to 1 Ir; N to 1 Al and 1 Ir"}}, "at_the_top": {"bonds_to_the_slab_Å": {"C1–Ir(s)": [2.02], "N4–Ir(s)": [2.22], "N4–Al(s)": [2.31]}, "own_bonds_Å": {"C1–H2": 1.1, "C1–H3": 1.1, "N4–H5": 1.02, "N4–H6": 1.03}, "bader_charge_e": -0.47, "bader_charges_e": {"C1": -0.2, "H2": 0.04, "H3": 0.04, "N4": -1.08, "H5": 0.37, "H6": 0.36}, "work_function_eV": {"clean": 5.22, "with_it": 4.46}, "d_band_centre_of_the_bonded_atoms_when_clean_eV": -1.69, "largest_move_of_a_slab_atom_Å": 0.25, "wavenumbers_cm-1": "312i 118 204 215 358 532 562 698 785 828 861 1010 1360 1501 2968 3045 3311 3405", "structure_Å": "C1 0.00 0.00 1.70; H2 -0.45 -0.81 2.29; H3 0.46 0.76 2.35; N4 -1.79 1.10 1.63; H5 -1.41 1.87 2.19; H6 -2.51 0.65 2.21; Ir(s) 0.82 -0.36 -0.11; Al(s) -1.77 -0.41 -0.12; Ir(s) -2.64 2.06 -0.18"}}, "run_times": ["a search for a fragment's poses with the learned potential PET-MAD (70 atoms): 101 s on 16 vCPUs (Intel Xeon).", "a search for a step's saddles with the learned potential PET-MAD (70 atoms): 706 s on 16 vCPUs (AMD EPYC).", "rev-vdW-DF2 search for a saddle and its ends in our DFT code, with the learned potential PET-MAD choosing the steps (70 atoms): 401 s on 16 vCPUs (Intel Xeon).", "rev-vdW-DF2 relaxation of a slab in our DFT code (64 atoms): 18 s on 16 vCPUs (AMD EPYC).", "rev-vdW-DF2 single point on a slab in our DFT code, with a search for lower electronic states, 3 runs (64 to 70 atoms): 18 to 358 s each on 16 vCPUs (AMD EPYC, Intel Xeon).", "r²SCAN+rVV10 single point on a slab in our DFT code, with a search for lower electronic states, 2 runs (64 to 70 atoms): 67 to 214 s each on 16 vCPUs (AMD EPYC, Intel Xeon).", "optB88-vdW single point on a slab in our DFT code, with a search for lower electronic states, 2 runs (64 to 70 atoms): 24 to 27 s each on 16 vCPUs (AMD EPYC).", "RPBE single point on a slab in our DFT code, with a search for lower electronic states, 2 runs (64 to 70 atoms): 18 to 28 s each on 16 vCPUs (AMD EPYC).", "searches for saddles and their ends with a learned potential, and not DFT (70 atoms): 13 s on one shared H100.", "rev-vdW-DF2 force constants of an adsorbate by finite differences in our DFT code (70 atoms): 394 s on 16 vCPUs (Intel Xeon)."]}